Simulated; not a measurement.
{"formula": "K2CuSb", "space_group": "Cmcm", "property": "phonon spectrum", "method": {"name": "harmonic phonons by finite displacements in r²SCAN+rVV10", "program": "Our DFT code for the forces and phonopy 4.13 for the interpolation, with our own scripts for the force constants and sums", "known_error": "In our tests of r²SCAN, 11 of 136 crystals with a measured structure had an imaginary mode, and in 7 crystals whose lowest mode was at 20i to 73i cm⁻¹, VASP's lay within 9 cm⁻¹ of it."}, "notes": ["The force constants are from frozen waves at 6 distinct wavevectors, on a superlattice that is at least 12 Å across.", "The LO–TO splitting is from Born charges and ε∞ found by perturbation theory in our DFT code with r²SCAN.", "The optical frequencies at Γ are without the shift of the longitudinal modes.", "The zone's boundary is listed only where a wave doubles the cell.", "The dispersion's lines are in the reciprocal axes of the conventional cell, and run from Γ up to the wave that doubles the primitive cell. A point with * is interpolated, which is least sure for the lowest branches, and can make a real mode imaginary. At ζ = 0 the longitudinal modes have their shift for that direction.", "A negative frequency is an imaginary one.", "Wavevectors q are in the reciprocal axes of the conventional cell.", "The values leave out spin–orbit coupling.", "The remaining notes are on the crystal's structure and ground state.", "The gap in r²SCAN+rVV10 is typically 20 to 30% too narrow, by our tests."], "caution": "Some of these results are doubtful; see the notes after them.", "values": {"has_imaginary_modes": true, "most_imaginary_frequency_cm-1": -19, "most_imaginary_at": "q = (1/2, 1/2, 0)", "highest_frequency_cm-1": 253, "optical_frequencies_at_gamma_cm-1": [-15, 60, 77, 78, 79, 84, 84, 89, 96, 98, 104, 104, 111, 120, 124, 127, 131, 145, 155, 228, 248], "highest_longitudinal_frequency_at_gamma_cm-1": 253, "frequencies_at_zone_boundary_cm-1": {"q = (1/2, 1/2, 0)": [-19, 43, 44, 53, 55, 75, 75, 76, 78, 86, 86, 90, 94, 97, 105, 117, 120, 128, 134, 136, 144, 151, 228, 251], "q = (1, 0, 0)": [-12, 22, 32, 35, 56, 69, 75, 78, 79, 89, 89, 89, 101, 112, 113, 115, 117, 128, 133, 135, 145, 152, 228, 248], "q = (1/2, 1/2, 1/2)": [18, 18, 57, 57, 67, 67, 71, 71, 83, 83, 85, 85, 94, 94, 106, 106, 130, 130, 132, 132, 150, 150, 239, 239], "q = (0, 0, 1/2)": [36, 36, 39, 39, 61, 61, 73, 73, 82, 82, 83, 83, 99, 99, 112, 112, 133, 133, 136, 136, 141, 141, 241, 241], "q = (1, 0, 1/2)": [41, 41, 57, 57, 65, 65, 68, 68, 82, 82, 86, 86, 97, 97, 113, 113, 122, 122, 138, 138, 141, 141, 240, 240]}, "dispersion_cm-1": {"(ζ, 0, 0)": {"ζ = 0": [-15, 0, 0, 0, 60, 78, 79, 79, 84, 84, 89, 96, 98, 104, 110, 111, 120, 127, 131, 145, 145, 155, 228, 248], "ζ = 1/4*": [-15, 8, 12, 29, 62, 73, 78, 79, 85, 89, 89, 92, 96, 107, 110, 113, 114, 126, 132, 144, 145, 156, 228, 248], "ζ = 1/2*": [-16, 19, 23, 49, 53, 75, 77, 78, 84, 88, 89, 93, 93, 107, 110, 111, 119, 119, 135, 141, 145, 156, 228, 248], "ζ = 7/12*": [-16, 23, 26, 47, 53, 74, 77, 78, 82, 88, 89, 92, 95, 107, 110, 112, 117, 121, 135, 140, 145, 155, 228, 248], "ζ = 3/4*": [-15, 28, 32, 35, 56, 72, 78, 78, 78, 89, 90, 90, 98, 109, 111, 114, 116, 124, 134, 138, 145, 154, 228, 248], "ζ = 1": [-12, 22, 32, 35, 56, 69, 75, 78, 79, 89, 89, 89, 101, 112, 113, 115, 117, 128, 133, 135, 145, 152, 228, 248]}, "(0, ζ, 0)": {"ζ = 0": [-8, 0, 0, 0, 60, 77, 78, 79, 84, 89, 96, 98, 104, 104, 110, 111, 120, 124, 127, 131, 145, 155, 228, 253], "ζ = 1/4*": [-15, -10, 25, 35, 62, 68, 78, 84, 87, 88, 90, 91, 99, 101, 111, 117, 117, 125, 127, 139, 142, 153, 228, 252], "ζ = 1/2*": [-18, 6, 43, 55, 56, 68, 78, 79, 82, 83, 88, 90, 93, 101, 112, 120, 124, 124, 131, 135, 142, 152, 228, 251], "ζ = 3/4*": [-15, 19, 41, 43, 54, 71, 77, 78, 82, 83, 89, 90, 95, 110, 111, 120, 121, 126, 132, 134, 144, 151, 228, 249], "ζ = 1": [-12, 22, 32, 35, 56, 69, 75, 78, 79, 89, 89, 89, 101, 112, 113, 115, 117, 128, 133, 135, 145, 152, 228, 248]}, "(0, 0, ζ)": {"ζ = 0": [-15, 0, 0, 0, 60, 77, 78, 79, 84, 84, 89, 98, 104, 104, 111, 111, 120, 124, 127, 131, 145, 155, 235, 248], "ζ = 1/8*": [-11, 10, 17, 19, 59, 76, 78, 79, 82, 83, 89, 96, 98, 106, 108, 114, 123, 126, 128, 133, 143, 153, 236, 248], "ζ = 1/4*": [13, 21, 33, 35, 54, 75, 77, 78, 78, 81, 87, 91, 94, 103, 105, 120, 128, 130, 131, 137, 137, 150, 237, 246], "ζ = 3/8*": [26, 30, 40, 47, 48, 71, 73, 74, 79, 81, 85, 85, 96, 102, 104, 121, 131, 132, 133, 136, 139, 145, 239, 244], "ζ = 1/2": [36, 36, 39, 39, 61, 61, 73, 73, 82, 82, 83, 83, 99, 99, 112, 112, 133, 133, 136, 136, 141, 141, 241, 241]}}, "density_of_states": {"bin_width_cm-1": 20, "percent_of_modes": [2, 6, 9, 15, 22, 13, 15, 9, 0, 0, 0, 4, 4], "percent_imaginary": 2.3}, "mean_frequency_cm-1": null, "zero_point_energy_meV_per_atom": null, "vibrational_entropy_J_per_K_mol_atoms": null, "isochoric_heat_capacity_J_per_K_mol_atoms": null}, "structure": {"cell": {"a": 10.451, "b": 7.86, "c": 6.164}, "sites": [["K", "8g", 0.168, 0.3445, 0.25], ["Cu", "4a", 0, 0, 0], ["Sb", "4c", 0, 0.7506, 0.25]], "relaxed_in": "r²SCAN+rVV10", "starting_structure": "a calculated one from the Materials Project"}, "ground_state": {"method": "r²SCAN+rVV10", "program": "our DFT code", "energy_above_hull_meV_per_atom": 30, "magnetic_order": "none"}, "notes_on_the_results": {"notes": ["There are imaginary modes at 3 of the 6 wavevectors that were calculated. The lowest calculated mode is 19i cm⁻¹ at q = (1/2, 1/2, 0). It has 79% of its kinetic energy on Cu and 18% on Sb. Cu moves furthest. So the crystal would probably distort at 0 K, unless zero-point motion prevents it. Heat can make such a structure stable, which harmonic phonons can't show.", "The sums over the modes don't count as values, since they need every mode to be real. With every imaginary mode, which is 2.3% of all, taken as a real one of the same size, the sums over the zone give a mean frequency of 103 cm⁻¹, a zero-point energy of 19.1 meV per atom, and at 298 K an entropy of 46.8 and a heat capacity of 24.3 J/(K·mol of atoms). The lowest gap in the spectrum runs from 156 to 228 cm⁻¹."]}, "run_times": {"this_property": ["Our DFT code, r²SCAN+rVV10 single point (8 atoms, 128 k-points): 16 s on 4 vCPUs (AMD EPYC).", "Our DFT code, r²SCAN+rVV10 single point, 38 runs: from 9 s (8 atoms, 128 k-points) to 28 s (16 atoms, 64 k-points) on 16 vCPUs (AMD EPYC), summing to 11 min.", "Our DFT code, r²SCAN DFPT permittivity and Born charges with their ground state (8 atoms, 105 k-points, further k-points of its own for the field's response): 24 s on 16 vCPUs (AMD EPYC).", "phonopy, phonon spectrum and thermal properties from given force constants (8 atoms): 2 s on 4 vCPUs (Intel Xeon).", "phonopy, phonon density of states from given force constants (8 atoms): 1 s on 4 vCPUs (Intel Xeon).", "phonopy, phonon dispersion from given force constants (8 atoms): 1 s on 4 vCPUs (Intel Xeon).", "Together these used 3.0 vCPU-hours."]}}